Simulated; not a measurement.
{"formula": "MgS", "space_group": "F-43m", "property": "point defect", "of": {"defect": "interstitial Li"}, "method": {"name": "HSE06 supercell at one k-point, with the atoms held where r²SCAN left them after a search in PBEsol, and corrected for its size", "program": "VASP 6.6.1, with our DFT code for the band gap and the permittivities, and pydefect 0.10.1 for the correction", "known_error": "This sort of defect wasn't checked systematically, but donors' levels deeper than 0.1 eV were 0.3 eV from measured ones on average, and anion vacancies' 0.5 eV."}, "notes": ["Charges from +1 to −1 were calculated, in a supercell of 54 atoms whose images lie 12.0 Å apart. There, at one mean-value k-point, away from Γ, VASP relaxed eight defect structures with PBEsol, and then, with r²SCAN, the best at each charge that the defect held. A relaxation stops, often at its first step in the second functional, once it is predicted to gain under 4 meV more in the first or 8 meV in the second, and that gain is counted. One that runs out of steps may have up to 50 meV left. The size correction (after Kumagai and Oba) uses a static permittivity of 6.2.", "Only its likeliest places were calculated, so a lower one may have been missed. Only the nearest neighbours are listed, so longer bonds may be left out.", "The remaining notes are on the crystal's structure and ground state.", "The gap in r²SCAN is typically 20 to 30% too narrow, by our tests."], "caution": "Some of these results are doubtful; see the notes after them.", "structure": {"cell": {"a": 5.663}, "sites": [["Mg", "4a", 0, 0, 0], ["S", "4c", 0.25, 0.25, 0.25]], "relaxed_in": "r²SCAN", "starting_structure": "a calculated one from the Open Quantum Materials Database"}, "values": {"host_band_gap_eV": 4.53, "stable_charges": [1, 0], "transition_levels": [{"charges": "+1/0", "above_valence_band_eV": 4.43, "below_conduction_band_eV": 0.1, "kind": "shallow donor"}]}, "ground_state": {"method": "r²SCAN", "program": "our DFT code", "energy_above_hull_meV_per_atom": 31, "magnetic_order": "none"}, "notes_on_the_results": {"notes": ["VASP then ran HSE06 on two of the defect's structures and on the perfect cell, with the atoms held. Those are the states that were stable in r²SCAN or might become so, and the hybrid hasn't tested any other charge. The valence-band top is the perfect cell's highest level, moved by r²SCAN's step from its k-point to the true top, and the gap of 4.5 eV is HSE06's by our DFT code.", "As the Fermi level rises through the gap, the defect's charge goes from +1 to 0. (+1/0) is shallow: no deeper state of its electron was found, and a hydrogen-like model with a calculated band mass of 0.28 free-electron masses binds it by roughly 0.098 eV. No negative state was found to be stable in the gap.", "Counting from the valence-band top, the study from r²SCAN's energies, in the same gap, has (+1/0) shallow, about 0.098 eV from the conduction-band bottom by a hydrogen-like model.", "At a charge of +1, it has 4 S at 2.39 Å.", "In HSE06 some of the charge is in a band at a charge of 0, so that state is left out.", "These further numbers aren't settled. A state at a charge of 0 isn't counted, since some of the charge is in a band. If it is counted, then by HSE06's own states, at +1 and 0, (+1/0) lies 0.27 eV inside the conduction band. The energy of so spread an electron depends on the cell. At its one k-point, the perfect crystal's lowest empty level lies 0.77 eV above the conduction-band bottom, and the electron gains up to 0.11 eV by exchange with itself.", "A shallow level's depth isn't the hybrid's own, since the model takes its mass and permittivity from the study in r²SCAN. HSE06 often makes so wide a gap too narrow, by a few tenths of an eV or, in the widest, by over 2 eV, so levels may lie further from one edge or both than is given, and one just inside the true gap may be missed.", "The remaining notes are on the crystal's structure and ground state.", "The crystal lies 31 meV per atom above another structure of this formula, a measured one (COD 9008672) in space group Fm-3m."]}, "run_times": {"this_property": ["Our DFT code, r²SCAN single point (2 atoms, 6×6×6 k-mesh): 3 s on 4 vCPUs (Intel Xeon Platinum 8488C).", "Our DFT code, HSE06 single point with band energies (2 atoms, 5×5×5 k-mesh, bands at 2 k-points): 6 s on 16 vCPUs (AMD EPYC).", "Our DFT code, r²SCAN single point with band energies (2 atoms, 7×7×7 k-mesh, bands at 4 k-points): 3 s on 4 vCPUs (AMD EPYC 9R45).", "Our DFT code, r²SCAN DFPT Γ-point phonons, permittivity and Born charges with their ground state (2 atoms, 6×6×6 k-mesh, further k-points of its own for the field's response): 6 s on 4 vCPUs (Intel Xeon 6975P-C).", "pydefect, finite-size charge corrections, 9 runs: 2 s each on 4 vCPUs (AMD EPYC), summing to 18 s.", "Its runs, timed or not, include those on the perfect crystal, and the semilocal search for the defect's structures."]}}